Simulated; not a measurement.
{"formula": "Ga2Sn2Se5", "space_group": "Pna2_1", "property": "relaxed structure and formation energy", "method": {"name": "r²SCAN+rVV10", "program": "dft"}, "notes": ["A learned potential took the relaxation's first steps, and DFT finished it. No distortion of lower symmetry was looked for, except any that an order of spins or orbitals brings, so the crystal may be unstable against one.", "The values with spin–orbit coupling rest on a further run, with no atom moved. All the others leave it out.", "The hull is built from a list of measured and predicted phases of these elements, in the same method. Most of those were relaxed by a learned potential and then loosely by DFT, which in a few left the potential's cell as it was.", "A label such as Ga1 counts that element's sites, in the structure's order.", "The formation energy is relative to α-Ga, grey Sn and trigonal Se.", "Our list of phases has no other structure of this formula, so none was compared.", "The gap in r²SCAN+rVV10 is typically 20 to 30% too narrow, by our tests."], "structure": {"cell": {"a": 12.887, "b": 6.513, "c": 11.386}, "sites": [["Ga", "4a", 0.178, 0.1519, 0], ["Ga", "4a", 0.2273, 0.6449, 0.1679], ["Sn", "4a", 0.0243, 0.4408, 0.5248], ["Sn", "4a", 0.0377, 0.0567, 0.2946], ["Se", "4a", -0.003, 0.1395, 0.0568], ["Se", "4a", 0.0523, 0.6424, 0.2474], ["Se", "4a", 0.1774, 0.9597, 0.8172], ["Se", "4a", 0.2148, 0.4963, 0.6504], ["Se", "4a", 0.2238, 0.5021, 0.9745]], "relaxed_in": "r²SCAN+rVV10", "before_relaxation": {"source": "a guess, made by putting other elements into another crystal's structure, and relaxing or resizing it with learned potentials", "space_group": "Pna2_1", "cell": {"a": 13.121, "b": 6.596, "c": 11.502}, "sites": [["Ga", "4a", 0.1809, 0.1573, 0], ["Ga", "4a", 0.2274, 0.6526, 0.166], ["Sn", "4a", 0.0216, 0.4437, 0.5262], ["Sn", "4a", 0.0323, 0.0543, 0.2927], ["Se", "4a", 0.0023, 0.1431, 0.0559], ["Se", "4a", 0.055, 0.6461, 0.2452], ["Se", "4a", 0.1796, 0.9695, 0.8164], ["Se", "4a", 0.213, 0.4991, 0.6474], ["Se", "4a", 0.2243, 0.505, 0.9757]]}}, "values": {"formation_energy_eV_per_atom": -0.604, "energy_above_hull_meV_per_atom": 0, "cohesive_energy_eV_per_atom": 3.55, "band_gap_eV": 1.55, "gap_is_direct": false, "least_direct_gap_eV": 1.7, "density_g_per_cm3": 5.36, "volume_Å3_per_atom": 26.55, "magnetic_order": "none", "formation_energy_with_spin_orbit_eV_per_atom": -0.599, "band_gap_with_spin_orbit_eV": 1.47, "least_direct_gap_with_spin_orbit_eV": 1.64, "dimensions_of_bonding": 3, "is_polar": true, "nearest_neighbours_Å": {"Ga–Se": 2.37, "Sn–Se": 2.76}, "neighbours": {"Ga1 and Ga2": "4 Se at 2.37 to 2.43 Å [GaSe₄ tetrahedron, angles 102 to 118°]", "Sn1": "5 Se (3 at 2.77 to 2.86 and 2 at 3.27 to 3.44 Å) [1 more Se at 3.81 Å]", "Sn2": "4 Se (3 at 2.76 to 2.81 and 1 at 3.28 Å) [SnSe₄, all to one side, with angles of 76 to 158°; 2 more Se at 3.61 to 3.71 Å]", "Se1 and Se2": "1 Ga at 2.42 to 2.43 Å and 3 Sn (2 at 2.76 to 2.81 and 1 at 3.28 to 3.44 Å)", "Se3 and Se4": "2 Ga at 2.42 to 2.43 Å (106 to 110° apart) and 1 Sn at 2.79 to 2.86 Å", "Se5": "2 Ga at 2.37 and 2.39 Å (105° apart) and 1 Sn at 3.27 Å"}, "shortest_distances_of_other_pairs_Å": {"Sn–Sn": 3.63, "Ga–Sn": 3.67, "Ga–Ga": 3.79}, "lowest_mixture_of_other_formulas": [{"formula": "Ga4SnSe7", "space_group": "Pc", "share_of_atoms": 0.667, "formation_energy_eV_per_atom": -0.664}, {"formula": "SnSe", "space_group": "Pnma", "share_of_atoms": 0.333, "formation_energy_eV_per_atom": -0.478, "structure_is_from": "the Materials Project"}], "energy_above_that_mixture_meV_per_atom": -2}, "notes_on_the_results": {"notes": ["Through its 4 Se, Ga1 shares edges with 2 Sn, and corners with 3 Ga (Ga–Se–Ga 105 to 110°) and 2 Sn. Through its 4 Se, Ga2 shares an edge with 1 Sn, and corners with 3 Ga (Ga–Se–Ga 105 to 110°) and 4 Sn. Through its 5 Se, Sn1 shares edges with 2 Ga and 1 Sn, and corners with 3 Ga and 4 Sn (Sn–Se–Sn 110 to 137°). Through its 4 Se, Sn2 shares edges with 1 Ga and 1 Sn, and corners with 3 Ga and 4 Sn (Sn–Se–Sn 110 to 146°).", "The relaxed crystal is itself among the listed phases, one built by analogy with a form of Ga₂Sn₂S₅.", "No moments survive from a start with parallel spins.", "The band gap is indirect, from Γ to a point near k = (0.47, 0.35, 0.03). The least direct gap lies at a point near k = (0, 0.3, 0). Here k is in the reciprocal axes of the conventional cell."], "on_the_method": {"known_error": "On compounds with a large volume per atom in our tests, it missed measured formation enthalpies by 0.06 eV per atom and volumes by 1.7% on average. Its competing phases and elements may have used any of our builds. Put on one zero, their energies agreed within 0.13 meV per atom in nine of ten, but about one magnetic run in fifty ended in another state."}}, "run_times": {"relaxation_and_ground_state": ["The learned potential PET-MAD, first guess at the structure, which DFT may not use (36 atoms): 15 s on 4 vCPUs (AMD EPYC).", "r²SCAN+rVV10 single point, 2 runs (36 atoms): 29 s (12 k-points, spin-polarised) and 42 s (54 k-points) on 16 vCPUs (AMD EPYC).", "r²SCAN+rVV10 single point (36 atoms, 12 k-points): 29 s on 4 vCPUs (AMD EPYC).", "r²SCAN+rVV10 relaxation (36 atoms, 12 k-points, 7 steps): 35 s on 16 vCPUs (AMD EPYC).", "r²SCAN+rVV10 single point with band energies, 4 runs (36 atoms, 12 k-points): from 43 s (bands at 25 k-points) to 66 s (bands at 40 k-points) on 16 vCPUs (AMD EPYC), summing to 3.5 min.", "r²SCAN+rVV10+SOC single point with band energies (36 atoms, 12 k-points, bands at 14 k-points): 2.2 min on 16 vCPUs (AMD EPYC).", "Together these used 2.0 vCPU-hours."]}}